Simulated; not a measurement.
{"formula": "Sc3ZrP3", "space_group": "P2_13", "property": "relaxed structure and formation energy", "method": {"name": "r²SCAN", "program": "dft", "known_error": "On compounds other than oxides and halides in our tests, it missed measured formation enthalpies by 0.06 eV per atom and volumes by 1.6% on average. Its competing phases and elements may have used any of our builds. Put on one zero, their energies agreed within 0.13 meV per atom in nine of ten, but about one magnetic run in fifty ended in another state."}, "notes": ["A learned potential took the relaxation's first steps, and DFT finished it. No distortion of lower symmetry was looked for, except any that an order of spins or orbitals brings, so the crystal may be unstable against one.", "The hull is built from a list of measured and predicted phases of these elements, in the same method. Most of those were relaxed by a learned potential and then loosely by DFT, which in a few left the potential's cell as it was.", "In our tests the cohesive energies of 22 transition metals missed by 0.4 eV per atom on average, and a compound carries its elements' errors in proportion.", "The states at the Fermi level are averaged over about 0.1 eV.", "A label such as Sc1 counts that element's sites, in the structure's order.", "The formation energy is relative to hcp Sc (ferromagnetic in r²SCAN, unlike the real metal; the moments lower that metal by about 40 meV per Sc atom), ω-Zr (lower in r²SCAN than its usual form) and black P (measured enthalpies usually start from red P or else from white P, which lies higher).", "Our list of phases has no other structure of this formula, so none was compared."], "values": {"formation_energy_eV_per_atom": -1.436, "energy_above_hull_meV_per_atom": 57, "cohesive_energy_eV_per_atom": 5.43, "band_gap_eV": 0.0, "states_at_fermi_level_per_eV_per_atom": 0.72, "unenhanced_sommerfeld_coefficient_mJ_per_K2_per_mol_of_atoms": 1.69, "density_g_per_cm3": 4.25, "volume_Å3_per_atom": 17.8, "magnetic_order": "none", "dimensions_of_bonding": 3, "is_polar": false, "nearest_neighbours_Å": {"Sc–P": 2.6, "Zr–P": 2.63}, "neighbours": {"Sc1": "6 P (3 at 2.60 and 3 at 2.91 Å), 7 Sc (3 at 3.10, 1 at 3.44 and 3 at 3.73 Å) and 4 Zr (1 at 3.49 and 3 at 3.73 Å) [ScP₆ octahedron, uneven bonds, angles 79 to 107°]", "Sc2": "6 P (3 at 2.60 and 3 at 2.90 Å), 4 Sc (3 at 3.10 and 1 at 3.40 Å) and 1 Zr at 3.40 Å [ScP₆ octahedron, uneven bonds, angles 80 to 107°]", "Sc3": "6 P (3 at 2.60 and 3 at 2.90 Å), 3 Zr at 3.09 Å and 2 Sc at 3.40 and 3.44 Å [ScP₆ octahedron, uneven bonds, angles 79 to 107°]", "Zr": "6 P (3 at 2.63 and 3 at 2.86 Å) and 11 Sc at 3.09 to 3.77 Å [ZrP₆ octahedron, angles 80 to 107°]", "P": "6 Sc (3 at 2.60, 2 at 2.90 and 1 at 2.91 Å) and 2 Zr at 2.63 and 2.86 Å"}, "lowest_mixture_of_other_formulas": [{"formula": "Sc3P2", "space_group": "Pnma", "share_of_atoms": 0.476, "formation_energy_eV_per_atom": -1.425, "structure_is_from": "the Materials Project"}, {"formula": "ScP", "space_group": "Fm-3m", "share_of_atoms": 0.286, "formation_energy_eV_per_atom": -1.693, "structure_is_from": "the Materials Project"}, {"formula": "Zr3P2", "space_group": "Pnma", "share_of_atoms": 0.238, "formation_energy_eV_per_atom": -1.387, "structure_is_by_analogy": true}], "energy_above_that_mixture_meV_per_atom": 57}, "structure": {"cell": {"a": 7.929}, "sites": [["Sc", "4a", 0.0653, 0.0653, 0.0653], ["Sc", "4a", 0.5669, 0.5669, 0.5669], ["Sc", "4a", 0.8147, 0.8147, 0.8147], ["Zr", "4a", 0.3194, 0.3194, 0.3194], ["P", "12b", 0.0007, 0.2494, 0.3765]], "relaxed_in": "r²SCAN", "before_relaxation": {"source": "a calculated one from the Alexandria database", "space_group": "P2_13", "cell": {"a": 7.935}, "sites": [["Sc", "4a", 0.0657, 0.0657, 0.0657], ["Sc", "4a", 0.5676, 0.5676, 0.5676], ["Sc", "4a", 0.8154, 0.8154, 0.8154], ["Zr", "4a", 0.3194, 0.3194, 0.3194], ["P", "12b", 0.0002, 0.2491, 0.3767]]}}, "notes_on_the_results": {"notes": ["Through their 6 P, Sc1 and Sc2 each share faces with 4 Sc and 1 Zr, edges with 3 Sc and 3 Zr, and corners with 12 Sc (Sc–P–Sc 132 to 160°) and 3 Zr. Through its 6 P, Sc3 shares faces with 2 Sc and 3 Zr, edges with 6 Sc, and corners with 12 Sc (Sc–P–Sc 133 to 136°) and 3 Zr. Through its 6 P, Zr shares faces with 5 Sc, edges with 6 Sc, and corners with 9 Sc and 6 Zr (Zr–P–Zr 132°).", "No lower state came from starting with parallel or opposed spins."]}, "run_times": {"relaxation_and_ground_state": ["The learned potential PET-MAD, first guess at the structure, which DFT may not use (28 atoms): 12 s on 4 vCPUs (AMD EPYC).", "r²SCAN single point, 2 runs (28 atoms): 20 s (108 k-points, light settings) and 47 s (3×3×3 k-mesh, spin-polarised) on 4 vCPUs (AMD EPYC).", "r²SCAN single point, 8 runs: from 9 s (28 atoms, 5×5×5 k-mesh, light settings) to 97 s (56 atoms, 54 k-points, spin-polarised, light settings) on 16 vCPUs, summing to 5.3 min.", "r²SCAN relaxation (28 atoms, 5×5×5 k-mesh, 4 steps): 17 s on 16 vCPUs (Intel Xeon).", "r²SCAN single point with band energies (28 atoms, 5×5×5 k-mesh, bands at 35 k-points): 19 s on 16 vCPUs (AMD EPYC).", "Together these used 99 vCPU-minutes."]}}